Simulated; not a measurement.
{"formula": "SrMg9Ir2", "space_group": "I4_1/amd", "property": "optical response and colour of a metal", "method": {"name": "r²SCAN", "program": "dft", "known_error": "In our tests on 21 metals, its reflectance near 633 nm missed the measured one by 4 percentage points in the median, but by 19 to 28 in copper, TiN and AuAl₂, and in an earlier test by 38 in VN."}, "notes": ["The spectrum is that of independent particles, without local fields or spin–orbit coupling. The free electrons' damping isn't calculated, but taken as 0.1 eV. The transitions between bands are smeared by 0.1 eV, and their lifetimes, which would smooth peaks and dips, are left out.", "A reflectance is a flat surface's at normal incidence, and the colour is that of its mirror reflection in daylight. They and ε are means over polarisations. The film is free-standing and has that mean ε, and the sunlight is AM1.5G. The sphere is far smaller than the wavelength, and a value for a range is a mean over photon energy.", "The lowest plasmon is taken as the first energy at which ε₁ rises through zero with an ε₂ under 2, or under 5 if that zero is sharp. The strongest peak of energy loss can lie far higher. Over 8 eV ε₁ often grazes zero, so the plasmon can be many eV wide, and another zero could have counted. Its energy hasn't been tested against measurement."], "structure": {"origin_choice": 2, "cell": {"a": 11.613, "c": 7.647}, "sites": [["Sr", "4a", 0, 0.75, 0.125], ["Mg", "4b", 0, 0.25, 0.375], ["Mg", "32i", 0.123, 0.0522, 0.2012], ["Ir", "8d", 0, 0, 0.5]], "relaxed_in": "r²SCAN", "starting_structure": "a calculated one from the Alexandria database"}, "values": {"unscreened_plasma_energy_of_free_electrons_eV": 3.02, "least_unscreened_plasma_energy_over_polarisations_eV": 2.88, "polarisation_of_plasmon_and_onset": "along c", "lowest_plasmon_eV": 10.99, "interband_onset_eV": null, "reflectance_percent": {"450 nm": 64, "550 nm": 64, "633 nm": 64, "650 nm": 64}, "permittivity_at_633_nm": {"ε1": -9.0, "ε2": 17}, "interband_ε2": {"0.5 eV": 100, "0.75 eV": 72, "1 eV": 46, "1.25 eV": 30, "1.5 eV": 21, "2 eV": 17, "3 eV": 8.3, "5 eV": 3.4}, "plasmonic_quality_−ε1/ε2_at_633_nm": 0.54, "colour_CIELAB": {"L*": 84, "a*": 0, "b*": 0, "C*": 0}, "sunlight_absorbed_by_an_opaque_piece_percent": 31, "daylight_through_a_10_nm_film_percent": 26, "width_of_hyperbolic_range_eV": 0.0, "absorption_of_a_small_sphere_in_water_um2_per_um3": {"400 to 700 nm": 19, "700 to 1350 nm": 4.5}, "mean_interband_ε2_from_800_to_2500_nm": 50}, "ground_state": {"method": "r²SCAN", "program": "dft", "energy_above_hull_meV_per_atom": 32, "magnetic_order": "none"}, "notes_on_the_results": {"notes": ["The free electrons' plasma energy is 3.02 eV (2.9 across c and 3.3 along c). The plasmon is given for light polarised along c, where the crystal conducts best. With the transitions between bands, the lowest plasmon lies at 10.99 eV, where that polarisation's ε₁ rises through zero and ε₂, with the free electrons' part, is 0.67.", "For light polarised along c, the ε₂ of the transitions between bands is already over 1 at 0.3 eV, the lowest energy that is looked at, so no onset is given. A clear window, in which it stays under 1 just above the plasmon, is looked for only where the plasmon lies under 5 eV.", "At 633 nm, depending on the polarisation, it reflects 65% across c and 61% along c, a contrast of 4 points.", "The absorption of a small sphere of it in water has no strong, clear peak between 0.5 and 5 eV, but rises to 142 μm² per μm³ by 5 eV. The sphere's plasmon needs ε₁ near −3.5 and a small ε₂."]}, "run_times": {"this_property": ["r²SCAN single point with independent-particle optics (24 atoms, 160 k-points, 80-point k-mesh for the optics, 314 bands, k·p interpolation between the k-points): 64 s on 16 vCPUs (AMD EPYC)."]}}